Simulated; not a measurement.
{"formula": "LaYCrN4", "space_group": "P2_1/m", "property": "phonon spectrum", "method": {"name": "harmonic phonons by finite displacements in r²SCAN", "program": "Our DFT code for the forces and phonopy 4.13 for the interpolation, with our own scripts for the force constants and sums", "known_error": "In our tests of r²SCAN, 11 of 136 crystals with a measured structure had an imaginary mode, and in 7 crystals whose lowest mode was at 20i to 73i cm⁻¹, VASP's lay within 9 cm⁻¹ of it."}, "notes": ["The force constants are from frozen waves at 8 distinct wavevectors, on a superlattice that is at least 11 Å across.", "The LO–TO splitting is from Born charges and ε∞ found by perturbation theory in our DFT code with r²SCAN.", "The optical frequencies at Γ are without the shift of the longitudinal modes.", "The zone's boundary is listed only where a wave doubles the cell.", "The dispersion's lines are in the reciprocal axes of the conventional cell, and run from Γ up to the wave that doubles the primitive cell. A point with * is interpolated, which is least sure for the lowest branches, and can make a real mode imaginary. At ζ = 0 the longitudinal modes have their shift for that direction.", "A negative frequency is an imaginary one.", "Wavevectors q are in the reciprocal axes of the conventional cell.", "The remaining notes are on the crystal's structure and ground state.", "The gap in r²SCAN is typically 20 to 30% too narrow, by our tests."], "caution": "Some of these results are doubtful; see the notes after them.", "structure": {"cell": {"a": 5.566, "b": 5.528, "c": 6.913, "beta": 108.19}, "sites": [["La", "2e", 0.218, 0.25, 0.4316], ["Y", "2e", 0.2937, 0.25, 0.9618], ["Cr", "2e", 0.7397, 0.25, 0.8119], ["N", "2e", 0.9143, 0.25, 0.0602], ["N", "2e", 0.9383, 0.25, 0.6618], ["N", "4f", 0.4651, 0.5067, 0.2418]], "relaxed_in": "r²SCAN", "starting_structure": "a calculated one from the Alexandria database"}, "values": {"has_imaginary_modes": true, "most_imaginary_frequency_cm-1": -60, "most_imaginary_at": "Γ", "highest_frequency_cm-1": 942, "optical_frequencies_at_gamma_cm-1": [-60, 99, 104, 105, 111, 114, 118, 154, 196, 200, 207, 221, 239, 240, 249, 266, 279, 286, 303, 304, 310, 374, 413, 415, 453, 454, 469, 485, 493, 534, 553, 773, 773, 776, 779, 840, 844, 899, 908], "highest_longitudinal_frequency_at_gamma_cm-1": 942, "frequencies_at_zone_boundary_cm-1": {"q = (0, 0, 1/2)": [-48, 66, 76, 77, 83, 111, 117, 122, 132, 146, 150, 171, 184, 190, 221, 254, 259, 274, 281, 287, 298, 300, 312, 316, 381, 400, 427, 455, 463, 466, 484, 504, 536, 537, 769, 776, 777, 804, 847, 876, 899, 938], "q = (1/2, 0, 0)": [-47, 38, 78, 87, 89, 106, 113, 119, 125, 163, 171, 189, 198, 204, 217, 223, 247, 250, 272, 277, 285, 306, 306, 307, 389, 401, 438, 454, 456, 470, 478, 507, 527, 552, 767, 772, 792, 795, 865, 869, 901, 922], "q = (1/2, 0, 1/2)": [-47, 32, 67, 91, 99, 106, 120, 125, 128, 152, 163, 177, 191, 194, 214, 238, 242, 259, 270, 274, 275, 300, 300, 315, 399, 407, 426, 442, 450, 470, 498, 511, 538, 551, 769, 771, 796, 833, 838, 860, 896, 912], "q = (0, 1/2, 0)": [54, 54, 75, 75, 97, 97, 111, 111, 149, 149, 178, 178, 212, 212, 229, 229, 238, 238, 279, 279, 298, 298, 336, 336, 404, 404, 433, 433, 468, 468, 501, 501, 519, 519, 765, 765, 816, 816, 853, 853, 898, 898], "q = (0, 1/2, 1/2)": [59, 59, 93, 93, 104, 104, 140, 140, 155, 155, 167, 167, 205, 205, 232, 232, 235, 235, 278, 278, 297, 297, 341, 341, 400, 400, 447, 447, 470, 470, 495, 495, 506, 506, 765, 765, 805, 805, 864, 864, 906, 906], "q = (1/2, 1/2, 1/2)": [79, 79, 93, 93, 116, 116, 138, 138, 151, 151, 168, 168, 193, 193, 229, 229, 238, 238, 272, 272, 295, 295, 332, 332, 413, 413, 437, 437, 450, 450, 500, 500, 518, 518, 799, 799, 826, 826, 831, 831, 898, 898], "q = (1/2, 1/2, 0)": [83, 83, 88, 88, 109, 109, 126, 126, 143, 143, 186, 186, 210, 210, 219, 219, 237, 237, 282, 282, 292, 292, 337, 337, 411, 411, 438, 438, 454, 454, 497, 497, 508, 508, 785, 785, 821, 821, 840, 840, 905, 905]}, "dispersion_cm-1": {"(ζ, 0, 0)": {"ζ = 0": [-60, 0, 0, 0, 99, 104, 111, 114, 118, 119, 154, 196, 203, 207, 221, 239, 244, 249, 279, 286, 294, 303, 310, 345, 374, 413, 415, 453, 454, 469, 492, 493, 534, 570, 773, 773, 779, 792, 840, 884, 899, 927], "ζ = 1/4*": [-56, 25, 53, 79, 93, 101, 110, 117, 123, 133, 168, 194, 198, 206, 218, 234, 248, 250, 273, 279, 288, 306, 306, 329, 383, 401, 433, 453, 459, 469, 480, 503, 530, 560, 770, 773, 788, 791, 848, 878, 902, 925], "ζ = 1/2": [-47, 38, 78, 87, 89, 106, 113, 119, 125, 163, 171, 189, 198, 204, 217, 223, 247, 250, 272, 277, 285, 306, 306, 307, 389, 401, 438, 454, 456, 470, 478, 507, 527, 552, 767, 772, 792, 795, 865, 869, 901, 922]}, "(0, ζ, 0)": {"ζ = 0": [-34, 0, 0, 0, 99, 104, 105, 111, 118, 154, 165, 196, 200, 207, 236, 239, 240, 249, 266, 286, 303, 304, 310, 328, 378, 413, 424, 453, 454, 469, 485, 493, 534, 553, 773, 776, 779, 840, 844, 848, 899, 908], "ζ = 1/4*": [18, 45, 51, 65, 94, 99, 108, 111, 139, 145, 181, 188, 200, 216, 226, 234, 239, 246, 271, 282, 296, 305, 321, 332, 387, 414, 425, 451, 457, 469, 486, 499, 530, 538, 764, 773, 794, 832, 847, 852, 898, 904], "ζ = 1/2": [54, 54, 75, 75, 97, 97, 111, 111, 149, 149, 178, 178, 212, 212, 229, 229, 238, 238, 279, 279, 298, 298, 336, 336, 404, 404, 433, 433, 468, 468, 501, 501, 519, 519, 765, 765, 816, 816, 853, 853, 898, 898]}, "(0, 0, ζ)": {"ζ = 0": [-60, 0, 0, 0, 99, 104, 111, 111, 114, 118, 154, 196, 207, 221, 229, 239, 249, 262, 279, 286, 303, 303, 310, 316, 374, 413, 415, 454, 455, 469, 492, 493, 534, 557, 773, 773, 779, 801, 840, 876, 899, 938], "ζ = 1/4*": [-54, 36, 43, 81, 98, 99, 108, 112, 122, 124, 152, 189, 197, 210, 221, 247, 260, 263, 283, 283, 301, 306, 311, 313, 378, 405, 422, 454, 460, 466, 487, 498, 533, 550, 770, 775, 778, 802, 843, 876, 899, 938], "ζ = 1/2": [-48, 66, 76, 77, 83, 111, 117, 122, 132, 146, 150, 171, 184, 190, 221, 254, 259, 274, 281, 287, 298, 300, 312, 316, 381, 400, 427, 455, 463, 466, 484, 504, 536, 537, 769, 776, 777, 804, 847, 876, 899, 938]}}, "density_of_states": {"bin_width_cm-1": 50, "percent_of_modes": [1, 9, 12, 8, 10, 10, 6, 2, 7, 9, 6, 0, 0, 0, 0, 7, 5, 4, 3], "percent_imaginary": 0.8}, "mean_frequency_cm-1": null, "zero_point_energy_meV_per_atom": null, "vibrational_entropy_J_per_K_mol_atoms": null, "isochoric_heat_capacity_J_per_K_mol_atoms": null}, "ground_state": {"method": "r²SCAN", "program": "our DFT code", "energy_above_hull_meV_per_atom": 44, "magnetic_order": "none"}, "notes_on_the_results": {"notes": ["There are imaginary modes at 4 of the 8 wavevectors that were calculated. The lowest calculated mode is 60i cm⁻¹ at Γ. It has 55% of its kinetic energy on Y, 31% on N and 13% on La, and moves the atoms mostly along b. N moves furthest. So the crystal would distort at 0 K, unless zero-point motion prevents it. Heat can make such a structure stable, which harmonic phonons can't show.", "The sums over the modes don't count as values, since they need every mode to be real. With every imaginary mode, which is 0.8% of all, taken as a real one of the same size, the sums over the zone give a mean frequency of 377 cm⁻¹, a zero-point energy of 70.1 meV per atom, and at 298 K an entropy of 20.9 and a heat capacity of 18.6 J/(K·mol of atoms). The lowest gap in the spectrum runs from 348 to 374 cm⁻¹."]}, "run_times": {"this_property": ["Our DFT code, r²SCAN single point (14 atoms, 128 k-points): 26 s on 4 vCPUs (AMD EPYC).", "Our DFT code, r²SCAN single point, 109 runs: from 9 s (14 atoms, 128 k-points) to 31 s (28 atoms, 64 k-points) on 16 vCPUs (AMD EPYC), summing to 39 min.", "Our DFT code, r²SCAN DFPT permittivity and Born charges with their ground state (14 atoms, 72 k-points, further k-points of its own for the field's response): 15 s on 16 vCPUs (AMD EPYC).", "phonopy, phonon spectrum and thermal properties from given force constants (14 atoms): 5 s on 4 vCPUs (AMD EPYC).", "phonopy, phonon density of states from given force constants (14 atoms): 3 s on 4 vCPUs (AMD EPYC).", "phonopy, phonon dispersion from given force constants (14 atoms): 2 s on 4 vCPUs (AMD EPYC).", "Together these used 10 vCPU-hours."]}}